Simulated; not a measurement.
{"formula": "TaRhAu", "space_group": "Imm2", "property": "electric field gradients and quadrupole couplings", "method": {"name": "r²SCAN", "program": "dft", "known_error": "These runs use's own PAW data, which differ from the ground state's."}, "notes": ["The gradients are for atoms at rest. Vzz is the tensor's principal value of largest size. A coupling is the size of eQVzz/h, for the isotope's tabulated quadrupole moment Q (Stone, IAEA, INDC(NDS)-0833, 2021).", "Spin–orbit coupling is left out, which can move the gradients at and beside Ta and Au. In our tests it moved some heavy elements' by next to nothing, and Bi's in Bi₂Se₃ by over half."], "caution": "Some of these results are doubtful; see the notes after them.", "values": {"sites": {"Ta": {"Vzz_1e21_V_per_m2": 0.82, "asymmetry": 0.19, "isotope": "181Ta", "quadrupole_coupling_size_MHz": 62.5, "highest_NQR_line_MHz": 13.3}, "Rh": {"Vzz_1e21_V_per_m2": -6.94, "asymmetry": 0.38}, "Au": {"Vzz_1e21_V_per_m2": -14.8, "asymmetry": 0.47, "Vzz_axis": "along c (along its bonds to Rh and Ta)", "isotope": "197Au", "quadrupole_coupling_size_MHz": 196, "highest_NQR_line_MHz": 102}}}, "structure": {"cell": {"a": 3.147, "b": 3.586, "c": 8.61}, "sites": [["Ta", "2a", 0, 0, 0], ["Rh", "2a", 0, 0, 0.354], ["Au", "2a", 0, 0, 0.676]], "relaxed_in": "r²SCAN", "starting_structure": "a calculated one from the Alexandria database"}, "ground_state": {"method": "r²SCAN", "program": "dft", "energy_above_hull_meV_per_atom": 0, "magnetic_order": "none"}, "notes_on_the_results": {"notes": ["By Löwdin's projections in the DFT code, Au's d orbitals hold 9.51 electrons, and dxy + dx²−y² − (dxz + dyz)/2 − dz² is +0.06, with z along the axis of Vzz. These counts move charge from anions to cations, so they compare only between sites with like neighbours, and to about 0.03 electron. A positive imbalance makes Vzz more positive, but uneven p orbitals, which aren't counted, often outweigh it.", "The gradient at Au is less sure than the known error says. Those of linear gold(I) were 11 to 38% too small, and those of square-planar gold(III) up to 1.9 mm/s off, most of all where the measured one is near zero.", "At Ta and Rh, a coarser mesh of k-points may change the gradient by up to a quarter, or by 0.04 × 10²¹ V/m² where it is small."]}, "run_times": {"this_property": ["r²SCAN single point with electric field gradients (3 atoms, 23,328 k-points): 1.7 min on 16 vCPUs (Intel Xeon).", "r²SCAN single point with electric field gradients on a coarser k-mesh as a check (3 atoms, 9,000 k-points): 56 s on 4 vCPUs (Intel Xeon).", "r²SCAN single point (3 atoms, 4,608 k-points): 46 s on 4 vCPUs (AMD EPYC).", "Together these used 33 vCPU-minutes."]}}